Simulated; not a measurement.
{"formula": "ScCo2", "space_group": "Fd-3m", "property": "relaxed structure and ground state", "method": {"name": "LAK", "program": "VASP 6.6.1", "in_general": "The crystal is relaxed with density functional theory in VASP, a plane-wave PAW code, using LAK, a meta-GGA functional, with spin. DFT starts from a learned potential's guess (PET-MAD or PET-OMat) where that lies near the starting structure, and from the starting structure too where the guess goes far. A few collinear magnetic orders are tried wherever a moment survives, and the relaxation keeps the starting symmetry unless such an order lowers it. All this is at 0 K, for perfectly ordered crystals, without zero-point energy, spin–orbit coupling, a Hubbard U or long-range dispersion forces. VASP gives the energies, forces and stresses, and our own optimiser moves the atoms and the cell, with the stress corrected for the finite cutoff."}, "structure": {"origin_choice": 2, "cell": {"a": 7.06}, "sites": [["Sc", "8a", 0.125, 0.125, 0.125], ["Co", "16d", 0.5, 0.5, 0.5]], "relaxed_in": "LAK", "starting_structure": "a measured one from the Crystallography Open Database", "before_relaxation": {"space_group": "Fd-3m", "origin_choice": 2, "cell": {"a": 6.89}, "sites": [["Sc", "8a", 0.125, 0.125, 0.125], ["Co", "16d", 0.5, 0.5, 0.5]]}}, "values": {"volume_Å3_per_atom": 14.66, "density_g_per_cm3": 6.15, "formation_energy_eV_per_atom": -0.184, "band_gap_eV": 0.0, "magnetic_order": "ferromagnetic", "net_spin_moment_μB_per_formula_unit": 2.62, "largest_atomic_spin_moment_μB": 1.92}, "measured": ["Measured at an unlisted temperature: a = 6.890 Å (Voprosy Teorii i Primeneniya Redkozem Metal., Akad. Nauk SSSR 1983, 153, 1964; COD 1524430). The relaxed volume is 7.6% larger."], "notes_on_the_results": {"notes": ["Relaxed ScCo₂: space group Fd-3m, 6 atoms in the primitive cell, 14.66 Å³ per atom, 6.15 g/cm³", "Neighbours: Sc has 12 Co at 2.93 Å and 4 Sc at 3.06 Å. Co has 6 Co at 2.50 Å and 6 Sc at 2.93 Å [icosahedron].", "Formation energy: −0.184 eV per atom, from hcp Sc (space group P6_3/mmc, ferromagnetic in LAK, unlike the real metal) and ferromagnetic fcc Co (space group Fm-3m; LAK puts this form 66 meV per atom lower than hcp Co).", "Magnetism: ferromagnetic, with a net moment of 2.62 μB per formula unit (μ₀M = 0.693 T). The moments within atomic spheres, whose radii are about 0.4 of each atom's shortest bond and so grow with it, are Sc −0.46, Co 1.92 μB. The opposed moments on Sc are too small to count in the order's name, and over 0.5 μB they would make it ferrimagnetic.", "This is the lowest state found from seven collinear starts. On the structure relaxed from parallel spins, rougher runs with fewer k-points give the states these energies in meV per Co, by the share of Co–Co pairs that are opposed: parallel on Co with Sc opposed, 0; 1/4 at 2.50 Å and half at 4.32 Å, +95; 1/3 at 2.50 Å and 2/3 at 4.32 Å, +161; 2/3 at 2.50 Å and 1/3 at 4.32 Å, +298. With each relaxed and with the full k-points, the best other state lies 64 meV per Co higher. The list leaves out further states, from +312 up.", "Band gap (LAK): none, so it is a metal. The density of states at the Fermi level, averaged over about 0.1 eV, is 1.36 per eV per atom. Its spin polarisation is 57%, in favour of the minority spin."]}, "run_times": {"this_calculation": ["VASP, LAK single point, 10 runs: from 2.5 min (6 atoms, 4×4×4 k-mesh, spin-polarised, light settings) to 28 min (12 atoms, 216 k-points, spin-polarised, light settings) on 4 vCPUs (AMD EPYC), summing to 92 min.", "VASP, LAK single point, 2 runs (12 atoms, 256 k-points, spin-polarised): 11 min (light settings) and 34 min on 16 vCPUs (AMD EPYC).", "The learned potential PET-OMat, finite-difference Hessian to precondition DFT's relaxation, 5 runs: from 8 s (6 atoms) to 11 s (12 atoms) on 4 vCPUs, summing to 50 s.", "VASP, LAK relaxation (6 atoms, 6×6×6 k-mesh, spin-polarised, 4 steps): 18 min on 4 vCPUs (AMD EPYC).", "VASP, LAK relaxation, 4 runs (spin-polarised): from 14 min (6 atoms, 245 k-points, 4 steps) to 3.5 h (12 atoms, 256 k-points, 8 steps) on 16 vCPUs (AMD EPYC), summing to 5.0 h.", "VASP, LAK single point with band energies (6 atoms, 8×8×8 k-mesh, bands at 68 k-points, spin-polarised): 14 min on 16 vCPUs (AMD EPYC).", "Together these used 104 vCPU-hours."]}}